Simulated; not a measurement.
{"formula": "NdNiP", "space_group": "P6_3/mmc", "property": "Bader charges", "method": {"name": "r²SCAN, with Bader's analysis of the density", "program": "our DFT code", "known_error": "In our tests on ten compounds of lanthanides with 4f in the core, our DFT code's charge on the lanthanide was 0.03 to 0.08 e higher than VASP's, and no other element's differed by more."}, "notes": ["A Bader charge is not an oxidation state: in a salt it's usually smaller, and in an alloy it also counts how the atoms share the space.", "Our own script averages the atoms' charges, and gives any maximum of the density on a bond between two like atoms of a non-metal or metalloid to those atoms.", "Electrons between the atoms, as in an electride, count as an atom's unless the density has a maximum there.", "The remaining notes are on the crystal's structure and ground state.", "Nd is calculated as trivalent, with its 4f electrons held in the core, so their moment and levels are left out. Its PAW file is pslibrary's, regenerated with an added f projector that was set by agreement with VASP."], "values": {"mean_charges_e": {"Nd": 1.61, "Ni": -0.39, "P": -1.22}, "mean_basin_volumes_Å3": {"Nd": 18.8, "Ni": 15.2, "P": 20.8}}, "structure": {"cell": {"a": 3.947, "c": 16.257}, "sites": [["Nd", "2a", 0, 0, 0], ["Nd", "2b", 0, 0, 0.25], ["Ni", "4f", "1/3", "2/3", 0.1246], ["P", "4f", "1/3", "2/3", 0.6251]], "relaxed_in": "r²SCAN", "starting_structure": "a calculated one from the Materials Project"}, "ground_state": {"method": "r²SCAN", "program": "our DFT code", "energy_above_hull_meV_per_atom": 10, "magnetic_order_without_4f_moments": "none"}, "notes_on_the_results": {"notes": ["The remaining notes are on the crystal's structure and ground state.", "The crystal lies 10 meV per atom above another structure of this formula, in space group P6_3/mmc too but with its atoms arranged differently."]}, "run_times": {"this_property": ["Our DFT code, r²SCAN single point with Bader charges (12 atoms, 507 k-points): 28 s on 4 vCPUs (AMD EPYC)."]}}